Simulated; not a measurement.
{"formula": "Sn2SBrCl", "space_group": "P2/c", "property": "band gap", "method": {"name": "HSE06, without phonons or spin–orbit coupling, but for the values that name the coupling", "program": "dft", "known_error": "In our tests on 150 semiconductors to which it gave 1 to 4 eV, HSE06 missed the measured gap by 0.3 eV on average, and was up to about 1 eV too narrow in ionic ones."}, "notes": ["The change that spin–orbit coupling makes to the gap is from HSE06 made self-consistent with it.", "Coordinates of k are in the reciprocal axes of the conventional cell."], "structure": {"cell": {"a": 7.111, "b": 6.646, "c": 6.806, "beta": 111.56}, "sites": [["Sn", "4g", 0.2439, 0.3104, 0.0774], ["S", "2e", 0, 0.4893, 0.25], ["Br", "2f", 0.5, 0.7019, 0.25], ["Cl", "2a", 0, 0, 0]], "relaxed_in": "r²SCAN+rVV10", "starting_structure": "a calculated one from the Alexandria database"}, "values": {"band_gap_eV": 1.42, "gap_type": "indirect", "valence_top_at": "Γ", "conduction_bottom_at": "zone-boundary point k = (0, 0.5, 0)", "least_direct_gap_eV": 1.75, "least_direct_gap_at": "Γ", "band_gap_with_spin_orbit_eV": 1.38, "least_direct_gap_with_spin_orbit_eV": 1.72}, "ground_state": {"method": "r²SCAN+rVV10", "program": "dft", "energy_above_hull_meV_per_atom": 78, "band_gap_eV": 1.05, "band_gap_with_spin_orbit_eV": 1.02, "magnetic_order": "none"}, "run_times": {"this_property": ["HSE06 single point with band energies (10 atoms, 48 k-points, bands at 2 k-points): 11 s on 16 vCPUs (Intel Xeon).", "HSE06 single point (10 atoms, 20 k-points): 11 s on 16 vCPUs (Intel Xeon).", "HSE06+SOC single point (10 atoms, 20 k-points): 27 s on 16 vCPUs (Intel Xeon).", "Together these used 13 vCPU-minutes."]}}